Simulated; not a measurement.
{"material": "HfO2 with Al on 12.5% of the cation sites and compensating vacancies on 3.12% of the O sites, as a (111) film at 0% biaxial strain", "wanted": "its permittivity, stiffness and piezoelectric constants", "series": ["HfO2 with 2n Al on cation sites and n anion vacancies, in a cell of 32 formula units, as a (111) film at 0% strain: the number n changes", "Fluorite oxides with 4 Al on cation sites and 2 anion vacancies, in a cell of 32 formula units, as a (111) film at 0% strain: the host changes", "HfO2 with 4 X on cation sites and 2 anion vacancies, in a cell of 32 formula units, as a (111) film at 0% strain: the element X changes", "HfO2 with 4 Al on cation sites and 2 anion vacancies, in a cell of 32 formula units, as a (111) film: the strain changes"], "method": "Plane-wave PAW DFT in our DFT code, at 0 K, in a neutral periodic cell of 32 formula units, Hf28Al4O62, with a smooth cutoff centred at 570 eV (510 in HSE06). Structures were searched with the learned potential PET-MAD, and relaxed on the forces of r²SCAN+rVV10. The cations are in one fixed quasi-random arrangement. Vacancies and guest anions are on the lowest sites that a search of each stress-free phase found. The search for the tetragonal phase leans against forms in which Hf and Zr lose their eighth bond, so such a form can lie lower. The film is a bulk cell with no surfaces, whose plane is held at this strain from the same composition's stress-free polar phase (positive is tensile). It can stretch and shear out of that plane. The other phases are clamped to that plane, each in the lowest of the orientations that fit it best. One that wasn't found may last in an orientation that fits less well. Values in r²SCAN, PBEsol and LDA are each relaxed again in that functional, on its own lattice. Gaps are between the last filled and the first empty level on four k-points that include Γ, after a search for lower electronic states, and HSE06's are on the r²SCAN+rVV10 structures. Optical permittivities and Born charges are by perturbation theory, on k-points that our DFT code refines. The ions' harmonic response, the stiffness and the Berry phases are by finite differences on the k-point (¼, ¼, ¼).", "definitions": "Permittivities are relative and at fixed strain, stiffnesses are at fixed field, and piezoelectric constants are the proper ones. All are those of one domain, with no part from moving walls, hopping defects or a change of phase. Axes 1, 2 and 3 are x, y and z, which lie along or near each cell's a, b and c. In the polar phase a is the long axis, and c points along the polarisation as counted from the fluorite structure. The tetragonal phase has a cell like the fluorite's, and its fourfold axis is that of its largest shift, which is usually a. d33f is along the normal of the film, with the plane across it clamped. A mean is a third of the trace. Stiffnesses are the slopes of the stress in the strained state, and C13 is that of σ3. The effective polar frequency is that at which one vibration with all the Born charges' strength would give the ions' part of the permittivity. The shifts are means along axis 3, for a field or a strain along it, and linearity is tested only there. Coordinations are Hoppe's effective ones.", "known_errors": ["Mean errors of r²SCAN+rVV10 against measurements at room temperature, with marks that were set beforehand: monoclinic and polar fluorites' static permittivity, 17% on 4 values (mark 25%); bulk yttria-stabilised zirconia's static permittivity, 21% on 4 values (mark 20%) and 44% on 1 change with doping, which misses; doped tetragonal and cubic films' static permittivity, 41% on 6 values (mark 25%), which misses; yttria-stabilised zirconia's optical permittivity, 9% on 1 value (mark 10%).", "For HfO2 and its alloys alone, the sizes were off by these amounts: static permittivity −31 to +145% (8 values).", "For ZrO2 and its alloys alone, the sizes were off by these amounts: static permittivity −11 to +27% (6 values); optical permittivity +9% (1 value).", "Laboratories differ by up to about half on these permittivities. Stiffnesses, piezoelectric constants, strained films and uncompensated vacancies weren't checked against measurements.", "Against denser k-meshes, in one or two doped cells, the semilocal permittivities, stiffnesses and e33 moved by 0.2% at most, and the shears' e by under 2%, but the one k-point splits tetragonal HfO2's two equal principal values by up to 6%.", "In 16 polar cells VASP, along our DFT code's patterns of shifts, differed on average by 2.9% in the ions' part of ε33, 3.7% in e33 and 0.6% in C33.", "In 3 doped hafnias, the standard deviation between two or three quasi-random arrangements was 0 to 2% in the monoclinic phase's mean static permittivity, 1 to 5% in the polar one's, 18 to 39% in the tetragonal one's and 7 to 43% in e33.", "In 5 doped zirconias, the standard deviation between two or three quasi-random arrangements was 0 to 1% in the monoclinic phase's mean static permittivity, 1 to 10% in the polar one's, 2 to 7% in the tetragonal one's and 3 to 32% in e33."], "doubts": ["Some of these results are doubtful; see the notes after them."], "phases": {"polar orthorhombic (Pca2₁)": {"mean_static_permittivity": {"r²SCAN+rVV10": 23.1, "r²SCAN": 24.0, "PBEsol": 24.3, "LDA": 22.1}, "static_permittivity_normal_to_the_film": {"r²SCAN+rVV10": 25.9, "r²SCAN": 26.2, "PBEsol": 27.4, "LDA": 23.8}, "static_permittivity_11_22_33": {"r²SCAN+rVV10": [18.5, 23.6, 27.1], "r²SCAN": [19.0, 24.0, 29.0], "PBEsol": [19.6, 25.1, 28.2], "LDA": [18.4, 23.1, 24.9]}, "mean_optical_permittivity": {"r²SCAN+rVV10": 4.5, "r²SCAN": 4.46, "PBEsol": 4.88, "LDA": 4.91}, "e33_C_per_m2": {"r²SCAN+rVV10": -2.47, "r²SCAN": -2.56, "PBEsol": -2.37, "LDA": -2.09}, "e31_C_per_m2": {"r²SCAN+rVV10": -2.36, "r²SCAN": -2.41, "PBEsol": -2.26, "LDA": -1.47}, "e32_C_per_m2": {"r²SCAN+rVV10": -1.77, "r²SCAN": -1.46, "PBEsol": -1.75, "LDA": -1.48}, "e15_C_per_m2": {"r²SCAN+rVV10": -0.25, "r²SCAN": -0.07, "PBEsol": -0.24, "LDA": -0.06}, "e24_C_per_m2": {"r²SCAN+rVV10": 0.43, "r²SCAN": 0.45, "PBEsol": 0.48, "LDA": 0.58}, "d33f_pm_per_V": {"r²SCAN+rVV10": -5.45, "r²SCAN": -2.74, "PBEsol": -5.66, "LDA": -2.23}, "C11_C22_C33_GPa": {"r²SCAN+rVV10": [269, 368, 350], "r²SCAN": [255, 373, 339], "PBEsol": [258, 349, 336], "LDA": [312, 375, 363]}, "C23_C13_C12_GPa": {"r²SCAN+rVV10": [117, 63, 107], "r²SCAN": [121, 54, 111], "PBEsol": [112, 65, 103], "LDA": [127, 95, 127]}, "C44_C55_C66_GPa": {"r²SCAN+rVV10": [86, 52, 103], "r²SCAN": [85, 35, 91], "PBEsol": [80, 48, 97], "LDA": [84, 61, 109]}, "gap_eV": {"r²SCAN+rVV10": 4.35, "r²SCAN": 4.43, "PBEsol": 3.86, "LDA": 3.81, "HSE06": 5.51}, "lattice_constants_A": {"r²SCAN+rVV10": [5.246, 4.965, 5.02], "r²SCAN": [5.272, 4.974, 5.041], "PBEsol": [5.242, 4.968, 5.019], "LDA": [5.184, 4.929, 4.97]}, "what_explains_them_in_r²SCAN+rVV10": {"angles_deg": [90.2, 90.1, 90.1], "volume_per_cation_site_A3": 32.69, "density_g_per_cm3": 9.68, "by_element": {"Al": {"coordination": 5.0, "bond_A": 1.886, "bader_charge_e": 2.59, "mean_born_charge_e": 3.28, "shift_against_O_pm_per_MV_per_cm": 0.52, "shift_against_O_pm_per_percent_of_strain": -0.99}, "Hf": {"coordination": 6.4, "bond_A": 2.112, "bader_charge_e": 2.72, "mean_born_charge_e": 5.1, "shift_against_O_pm_per_MV_per_cm": 1.04, "shift_against_O_pm_per_percent_of_strain": -1.67}, "O": {"coordination": 3.1, "bond_A": 2.077, "bader_charge_e": -1.4, "mean_born_charge_e": -2.52}}, "mean_stress_in_the_plane_GPa": -0.9, "anions'_mean_polar_shift_A": 0.203, "vacancies'_and_guest_anions'_sites": [{"what": "anion vacancy", "bonded_sites": ["Al", "Hf", "Hf", "Hf"], "nearest_dopant_A": 2.1, "nearest_vacancy_A": 5.9}, {"what": "anion vacancy", "bonded_sites": ["Al", "Al", "Hf", "Hf"], "nearest_dopant_A": 2.1, "nearest_vacancy_A": 5.9}], "effective_polar_frequency_per_cm": 286, "ions'_part_of_the_permittivity_33": {"linear": 22.6, "between fields of ±1 MV/cm": 22.7}, "with_the_ions_clamped": {"e33_C_per_m2": 0.49, "C33_GPa": 452}, "ions'_part_of_e33_C_per_m2": {"linear": -2.96, "between strains of ±0.5%": -2.99}}}, "tetragonal (P4₂/nmc)": {"orientation": "It has its fourfold axis at about 55° to the film's normal.", "mean_static_permittivity": {"r²SCAN+rVV10": 23.0, "r²SCAN": 23.9, "PBEsol": 24.2, "LDA": 23.2}, "static_permittivity_normal_to_the_film": {"r²SCAN+rVV10": 23.2, "r²SCAN": 24.0, "PBEsol": 24.6, "LDA": 23.4}, "static_permittivity's_principal_values": {"r²SCAN+rVV10": [18.1, 23.6, 27.4], "r²SCAN": [18.5, 24.6, 28.6], "PBEsol": [19.2, 25.0, 28.4], "LDA": [18.5, 23.9, 27.1]}, "mean_optical_permittivity": {"r²SCAN+rVV10": 4.47, "r²SCAN": 4.44, "PBEsol": 4.84, "LDA": 4.86}, "gap_eV": {"r²SCAN+rVV10": 4.71, "r²SCAN": 4.74, "PBEsol": 4.17, "LDA": 4.14, "HSE06": 5.91}, "lattice_constants_A": {"r²SCAN+rVV10": [5.076, 5.022, 5.174], "r²SCAN": [5.091, 5.034, 5.195], "PBEsol": [5.074, 5.024, 5.171], "LDA": [5.029, 4.983, 5.116]}, "share_of_Hf_and_Zr_with_eight_bonds_of_those_that_vacancies_allow": {"r²SCAN+rVV10": 0.33, "r²SCAN": 0.29, "PBEsol": 0.33, "LDA": 0.33}, "what_explains_them_in_r²SCAN+rVV10": {"angles_deg": [87.8, 90.3, 91.4], "volume_per_cation_site_A3": 32.94, "density_g_per_cm3": 9.606, "by_element": {"Al": {"coordination": 4.4, "bond_A": 1.82, "bader_charge_e": 2.58, "mean_born_charge_e": 3.12, "shift_against_O_pm_per_MV_per_cm": 0.46}, "Hf": {"coordination": 6.5, "bond_A": 2.127, "bader_charge_e": 2.73, "mean_born_charge_e": 5.1, "shift_against_O_pm_per_MV_per_cm": 0.57}, "O": {"coordination": 3.1, "bond_A": 2.079, "bader_charge_e": -1.4, "mean_born_charge_e": -2.5}}, "mean_stress_in_the_plane_GPa": 1.0, "anions'_mean_tetragonal_shift_along_a_b_c_A": [0.02, 0.04, 0.32], "vacancies'_and_guest_anions'_sites": [{"what": "anion vacancy", "bonded_sites": ["Al", "Hf", "Hf", "Hf"], "nearest_dopant_A": 2.1, "nearest_vacancy_A": 5.7}, {"what": "anion vacancy", "bonded_sites": ["Al", "Al", "Hf", "Hf"], "nearest_dopant_A": 2.0, "nearest_vacancy_A": 5.7}], "effective_polar_frequency_per_cm": 283, "ions'_part_of_the_permittivity_33": {"linear": 13.9, "between fields of ±1 MV/cm": 13.9}}}, "monoclinic (P2₁/c)": {"orientation": "It has its long axis (when stress-free) at about 55° to the film's normal, its twofold axis at about 55° to the film's normal and the normal within its acute angle.", "mean_static_permittivity": {"r²SCAN+rVV10": 21.0, "r²SCAN": 21.8, "PBEsol": 21.9, "LDA": 20.5}, "static_permittivity_normal_to_the_film": {"r²SCAN+rVV10": 17.6, "r²SCAN": 18.0, "PBEsol": 18.7, "LDA": 17.7}, "static_permittivity's_principal_values": {"r²SCAN+rVV10": [14.8, 19.3, 28.9], "r²SCAN": [15.2, 19.9, 30.3], "PBEsol": [15.6, 20.3, 29.9], "LDA": [14.9, 19.2, 27.5]}, "mean_optical_permittivity": {"r²SCAN+rVV10": 4.35, "r²SCAN": 4.32, "PBEsol": 4.71, "LDA": 4.74}, "gap_eV": {"r²SCAN+rVV10": 4.27, "r²SCAN": 4.34, "PBEsol": 3.79, "LDA": 3.74, "HSE06": 5.41}, "lattice_constants_A": {"r²SCAN+rVV10": [5.035, 5.361, 5.112], "r²SCAN": [5.05, 5.382, 5.126], "PBEsol": [5.037, 5.364, 5.111], "LDA": [4.994, 5.308, 5.069]}, "what_explains_them_in_r²SCAN+rVV10": {"angles_deg": [84.9, 91.5, 88.1], "volume_per_cation_site_A3": 34.33, "density_g_per_cm3": 9.217, "by_element": {"Al": {"coordination": 4.9, "bond_A": 1.871, "bader_charge_e": 2.59, "mean_born_charge_e": 3.26, "shift_against_O_pm_per_MV_per_cm": 0.68}, "Hf": {"coordination": 6.1, "bond_A": 2.107, "bader_charge_e": 2.72, "mean_born_charge_e": 5.09, "shift_against_O_pm_per_MV_per_cm": 0.95}, "O": {"coordination": 3.0, "bond_A": 2.071, "bader_charge_e": -1.4, "mean_born_charge_e": -2.51}}, "mean_stress_in_the_plane_GPa": 3.1, "vacancies'_and_guest_anions'_sites": [{"what": "anion vacancy", "bonded_sites": ["Al", "Al", "Hf", "Hf"], "nearest_dopant_A": 2.2, "nearest_vacancy_A": 2.9}, {"what": "anion vacancy", "bonded_sites": ["Al", "Hf", "Hf"], "nearest_dopant_A": 2.2, "nearest_vacancy_A": 2.9}], "effective_polar_frequency_per_cm": 298, "ions'_part_of_the_permittivity_33": {"linear": 21.5, "between fields of ±1 MV/cm": 21.5}}}}, "r²SCAN+rVV10_structure_of_the_polar_phase": {"cell_A": [[10.492, -0.016, -0.014], [-0.003, 9.93, -0.014], [-0.003, -0.016, 10.04]], "fractional_positions": {"Al": "0.9821 0.0163 0.9707; 0.7891 0.4975 0.7333; 0.4378 0.5200 0.5031; 0.5219 0.2336 0.2321", "Hf": "0.9800 0.9924 0.5048; 0.0176 0.7640 0.7628; 0.0296 0.7563 0.2595; 0.9840 0.4913 0.9956; 0.9885 0.4990 0.5004; 0.0179 0.2616 0.7500; 0.0127 0.2492 0.2433; 0.7626 0.9806 0.7559; 0.7480 0.0127 0.2500; 0.7237 0.7326 0.9758; 0.7330 0.7497 0.4972; 0.7709 0.4975 0.2435; 0.7404 0.2506 0.0009; 0.7424 0.2569 0.5197; 0.4931 0.9852 0.9920; 0.4867 0.0022 0.5000; 0.5089 0.7348 0.7341; 0.5192 0.7543 0.2515; 0.4769 0.4775 0.0222; 0.5214 0.2710 0.7553; 0.2700 0.9968 0.7590; 0.2742 0.9959 0.2488; 0.2354 0.7610 0.0062; 0.2335 0.7735 0.5105; 0.2694 0.4918 0.7607; 0.2629 0.4860 0.2582; 0.2332 0.2511 0.0061; 0.2334 0.2571 0.4971", "O": "0.8675 0.8617 0.9007; 0.8845 0.8530 0.6291; 0.8625 0.8570 0.3526; 0.9261 0.5946 0.8220; 0.8202 0.5914 0.5744; 0.9342 0.5936 0.3239; 0.8254 0.5978 0.0769; 0.8583 0.3609 0.8716; 0.9005 0.3632 0.6248; 0.8440 0.3681 0.3805; 0.8835 0.3537 0.1224; 0.9314 0.0932 0.8185; 0.8164 0.0888 0.5844; 0.9168 0.1020 0.3364; 0.8386 0.0727 0.0765; 0.6088 0.8715 0.8648; 0.6361 0.8855 0.6196; 0.6123 0.8994 0.3695; 0.6594 0.8743 0.1196; 0.6817 0.6327 0.8059; 0.5616 0.6407 0.5601; 0.6789 0.6494 0.3272; 0.5720 0.6432 0.0794; 0.6038 0.3691 0.9158; 0.6684 0.3822 0.6604; 0.6230 0.3807 0.1722; 0.6811 0.1399 0.8408; 0.5719 0.1622 0.5842; 0.6660 0.1779 0.3385; 0.5892 0.1317 0.0991; 0.3610 0.8557 0.8767; 0.3876 0.8664 0.6264; 0.3648 0.8622 0.3763; 0.3979 0.8552 0.1244; 0.4304 0.5903 0.8451; 0.3200 0.6139 0.5953; 0.4280 0.5963 0.3327; 0.3134 0.5881 0.0857; 0.3608 0.3541 0.8867; 0.4079 0.3877 0.6383; 0.3584 0.3817 0.4031; 0.3851 0.3363 0.1476; 0.4374 0.0951 0.8272; 0.3209 0.0999 0.5785; 0.4302 0.1096 0.3256; 0.3251 0.0841 0.0672; 0.1092 0.9062 0.8934; 0.1340 0.9014 0.6381; 0.1151 0.9003 0.3862; 0.1440 0.8833 0.1421; 0.1787 0.6622 0.8311; 0.0689 0.6657 0.5801; 0.1790 0.6551 0.3389; 0.0624 0.6619 0.0767; 0.1147 0.3971 0.8751; 0.1475 0.3958 0.6238; 0.1041 0.3872 0.3722; 0.1330 0.3905 0.1248; 0.1842 0.1645 0.8215; 0.0658 0.1591 0.5708; 0.1801 0.1596 0.3173; 0.0682 0.1467 0.0659"}}, "notes_on_the_results": {"doubts": ["Of two searches for the stress-free polar phase, before any neutral vacancy was added, the less distorted cell was kept, which lay 17% of the way to another phase or variant. The other, at 26%, was 27 meV per formula unit lower in r²SCAN+rVV10.", "In every method the tetragonal cell has distorted with the cell's own period, and only 29 to 33% of the Hf and Zr that could have eight bonds keep them. That can halve its permittivity."]}, "run_times": ["one phase's search with PET-MAD, and its r²SCAN+rVV10 relaxations in our DFT code, 3 runs (94 atoms): 1,580 to 2,860 s each on 4 vCPUs (AMD EPYC).", "one phase's search with PET-MAD, and its r²SCAN+rVV10 relaxations in our DFT code, 3 runs (94 atoms): 2,446 to 3,570 s each on 8 vCPUs (AMD EPYC).", "one phase's r²SCAN+rVV10 relaxations in our DFT code as a clamped film, with starts and steps from PET-MAD, 3 runs (94 atoms): 282 to 361 s each on 8 vCPUs (Intel Xeon).", "r²SCAN+rVV10 relaxations and responses to fields and strains, for 3 phases, in our DFT code (94 atoms): 8,927 s on 16 vCPUs (Intel Xeon).", "the phases relaxed again in r²SCAN, in our DFT code, with steps from PET-MAD (94 atoms): 202 s on 8 vCPUs (AMD EPYC).", "r²SCAN relaxations and responses to fields and strains, for 3 phases, in our DFT code (94 atoms): 2,708 s on 16 vCPUs (Intel Xeon).", "the phases relaxed again in PBEsol, in our DFT code, with steps from PET-MAD (94 atoms): 205 s on 8 vCPUs (AMD EPYC).", "PBEsol relaxations and responses to fields and strains, for 3 phases, in our DFT code (94 atoms): 3,899 s on 16 vCPUs (Intel Xeon).", "the phases relaxed again in LDA, in our DFT code, with steps from PET-MAD (94 atoms): 219 s on 8 vCPUs (Intel Xeon).", "LDA relaxations and responses to fields and strains, for 3 phases, in our DFT code (94 atoms): 1,010 s on 16 vCPUs (AMD EPYC).", "HSE06 single points in our DFT code, with a search for lower electronic states (94 atoms): 30 s on one H100."]}